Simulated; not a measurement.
{"step": "SiBr2(CH3)2* → SiBr(CH3)2* + Br*", "face": "W(110)", "about": "Part of a network of reactions for the thermal atomic layer deposition of W on itself. The slab was cut from the crystal at rev-vdW-DF2's lattice (a = 3.172 Å), and is 6.7 Å thick, with its lowest 50% of atoms held. In rev-vdW-DF2's tests of this slab with Cl, CO and an adatom, a finer k-mesh than the energies' moved an energy of adsorption by up to 0.04 eV (2.1%), a wider cell (where the site was the same) by 0.010 eV (0.5%), and more held layers by 0.02 eV (0.8%), where the percentages are of those energies' mean size.", "method": "Plane-wave PAW DFT in our DFT code. rev-vdW-DF2 made the structures and vibrations, from starts that learned potentials proposed, and r²SCAN+rVV10, optB88-vdW and RPBE are single points on those structures. optB88-vdW is close kin to rev-vdW-DF2, so their agreement shows little, and RPBE has no dispersion, so it binds large fragments too weakly. A star marks what is adsorbed. Each fragment is alone in its cell on a clean face, where a film that grows is crowded and rough. Energies are electronic, with no zero-point energy unless they say so. The slab is W64, with its lowest 32 atoms held, in a cell of 1.14 nm² by 27.5 Å, with a dipole correction. Its k-mesh is 3×3 for structures and 3×3 for energies, which are extrapolated from a Gaussian smearing of 0.2 eV. Each energy had a search for lower electronic states. rev-vdW-DF2's also tested for a magnet, and the other methods have spin only where it found one. Wavenumbers are with the slab held still, so by the reduced mass the stretch of a bond to one of its atoms is too low, by up to about half where that atom is much the lighter. Reactants and products are each at their lowest found, and apart, from runs that aren't among those timed here. For a metal complex that any cycle doses, a whole silane, H2, O2, O3 and N2O, that is only among the forms in which it lands from the gas. Free molecules and solids were relaxed in rev-vdW-DF2 too, in cells and meshes of their own, and each method has one cutoff for them and the slab. Atoms count as bonded within 1.22 times the sum of their covalent radii plus 0.1 Å, and hollows of different stacking aren't told apart.", "search": "The learned potential PET-MAD began 18 scans and 40 guesses with the bonds half made, and refined the lowest, which it also tried at 24 other places. Another learned potential climbed from 32 copies of the lowest tops. DFT tried 3 of the lowest paths, and a lower one may exist. Moves between sites and conformers are taken to be faster than the step. One calculator jumped between all these structures, which is the likely cause of any warning on its trajectory's energy.", "known_errors": ["Against 15 barriers of small molecules on Ru, Rh, Ir and NiAl, derived from measurements (three are those of functionals that match molecular beams, one of them RPBE), the mean absolute error was 0.41 eV (46% of the mean size) in rev-vdW-DF2, 0.50 (55%) in r²SCAN+rVV10, 0.35 (39%) in optB88-vdW and 0.16 (18%) in RPBE. On average rev-vdW-DF2 put the 7 from the gas 0.56 eV (77%) too low, the 5 splittings on the surface 0.29 eV (31%) too low and the 3 recombinations 0.28 eV (22%) too high. In rev-vdW-DF2, 29 differences between them of over 0.2 eV (0.87 on average) were 58% off, and 86% had the right sign. So rev-vdW-DF2 missed our pass mark (0.2 eV and 25%, with differences under 50% off and 85% right in sign). RPBE met it. Trends between faces are barely tested. No measured case had a halogen, a precursor or a large ligand, or was on Mo or a silicide.", "A random 162 steps were searched again on PET-MAD alone, about three times as hard and from another seed. In rev-vdW-DF2 its top was over 0.1 eV lower (about 14% of a typical barrier) in 24, and that much higher in 11. Only 10 of the lower ones were converged saddles that lead to the products, and those were at most 0.5 eV lower.", "As a test of the program alone, VASP made r²SCAN+rVV10 single points on the same structures for 1099 steps of smaller fragments without spin. Its barriers differed from our DFT code's by a mean 0.004 eV (0.6% of their mean size), and by at most 0.03."], "outcome": "The top is a saddle that was converged on DFT's forces, with a negative curvature along its mode. DFT relaxations from its two sides gave the structures before and after it. Those could stop at 0.05 eV/Å, so either may be a shelf and no true minimum.", "top_above_the_reactants_eV": {"rev-vdW-DF2": 0.27, "r²SCAN+rVV10": 0.29, "optB88-vdW": 0.32, "RPBE": 0.44, "range": "0.17 eV, 52% of their mean size (0.05 eV without RPBE)"}, "top_above_the_free_molecule_eV": {"rev-vdW-DF2": -0.63, "r²SCAN+rVV10": -0.76, "optB88-vdW": -0.63, "RPBE": 0.64, "range": "1.40 eV, 211% of their mean size (0.13 eV without RPBE)", "signs": "differ, but only by RPBE's"}, "reaction_energy_eV": {"rev-vdW-DF2": 0.09, "r²SCAN+rVV10": 0.12, "optB88-vdW": 0.14, "RPBE": 0.51, "range": "0.42 eV, 195% of their mean size (0.05 eV without RPBE)", "signs": "agree"}, "rates": {"about": "By transition-state theory, at kT/h over the highest in free energy of the top and the two sides, with no tunnelling, diffusion or count of equivalent paths. Where two fragments meet, a constant is per site, and is to be multiplied by both coverages. The adsorbate's atoms vibrate harmonically on a rigid slab, with imaginary modes and those under 50 cm⁻¹ raised to that, which understates the entropy of what is loosely bound.", "°C": [200, 300, 400], "forward": {"rev-vdW-DF2_zero_point_change_to_the_top_eV": -0.02, "rev-vdW-DF2_prefactor_over_the_top_at_300_°C_per_s": "2.6e+12", "log10_rate_constant_per_s": {"rev-vdW-DF2": [9.7, 10.2, 10.5], "r²SCAN+rVV10": [9.5, 10.0, 10.4], "optB88-vdW": [9.2, 9.8, 10.2], "RPBE": [7.9, 8.7, 9.3], "range": [1.8, 1.5, 1.2], "range_without_RPBE": [0.5, 0.4, 0.3]}}, "backward": {"rev-vdW-DF2_zero_point_change_to_the_top_eV": 0.1, "rev-vdW-DF2_prefactor_over_the_top_at_300_°C_per_s": "7.0e+11", "log10_rate_constant_per_s": {"rev-vdW-DF2": [8.9, 9.4, 9.7], "r²SCAN+rVV10": [9.0, 9.4, 9.8], "optB88-vdW": [8.9, 9.4, 9.7], "RPBE": [11.7, 11.7, 11.7], "range": [2.8, 2.3, 2.0], "range_without_RPBE": [0.1, 0.0, 0.1]}}, "from_the_gas": {"about": "Of an ideal gas that is trapped at every collision, and then either leaves or takes this step, on 15 sites a nm².", "collisions_per_site_and_s_at_10_Pa": [5500.0, 5000.0, 4600.0], "log10_chance_per_collision": {"rev-vdW-DF2": [0.0, 0.0, -0.2], "r²SCAN+rVV10": [0.0, 0.0, 0.0], "optB88-vdW": [0.0, 0.0, -0.2], "RPBE": [-11.4, -10.1, -9.1], "range": [11.4, 10.1, 9.1], "range_without_RPBE": [0.0, 0.0, 0.2]}}}, "in_rev-vdW-DF2": {"apart": {"SiBr2(CH3)2*": "Br to 1 W (×2)", "Br*": "Br to 3 W", "SiBr(CH3)2*": "Br to 3 W"}, "along_the_path": {"before": {"eV_against_the_top_on_the_structures_mesh": -0.23, "parting_Si5–Br11_Å": 2.28, "bonded": "Br to 1 W (×2)"}, "top": {"eV_against_the_top_on_the_structures_mesh": 0.0, "parting_Si5–Br11_Å": 2.46, "bonded": "Br to 1 W; Br to 3 W"}, "after": {"eV_against_the_top_on_the_structures_mesh": -2.59, "parting_Si5–Br11_Å": 3.37, "bonded": "Si to 3 W; Br to 3 W (×2)"}}, "at_the_top": {"bonds_to_the_slab_Å": {"Br10–W(s)": [2.77], "Br11–W(s)": [2.76, 2.99, 3.02]}, "own_bonds_Å": {"C1–Si5": 1.86, "Si5–C6": 1.87, "Si5–Br10": 2.31, "Si5–Br11": 2.46}, "bader_charge_e": -0.17, "bader_charges_e": {"C1": -0.76, "Si5": 2.3, "C6": -0.72, "Br10": -0.63, "Br11": -0.57}, "work_function_eV": {"clean": 5.02, "with_it": 3.69}, "d_band_centre_of_the_bonded_atoms_when_clean_eV": 0.0, "largest_move_of_a_slab_atom_Å": 0.08, "wavenumbers_cm-1": "104i 27 35 44 67 83 104 118 144 147 152 177 188 250 327 640 684 723 756 774 825 1225 1236 1371 1381 1397 1405 2906 2938 2979 3009 3013 3037", "structure_Å": "C1 0.00 0.00 3.61; H2 0.62 -0.53 2.87; H3 0.29 -0.34 4.62; H4 -1.05 -0.27 3.43; Si5 0.23 1.85 3.53; C6 0.08 2.66 5.21; H7 -0.90 2.43 5.65; H8 0.20 3.75 5.15; H9 0.86 2.26 5.88; Br10 2.35 2.46 2.83; Br11 -1.58 3.05 2.38; W(s) 2.27 2.24 0.07; W(s) -3.25 2.23 0.00; W(s) -0.46 2.19 0.00; W(s) -1.39 4.85 0.00"}}, "notes": ["SiBr2(CH3)2* is taken as it lands from the gas, with no full bond from its Si to the slab. A form with one may be much lower, and may be the one in which it lands on another face.", "In RPBE the reactant lies above the free molecule at this structure, so that method's rates here mean little.", "In RPBE the top lies below the reactants or the products, so the barrier is only the rise to the higher of those."], "run_times": ["a search for a fragment's poses with the learned potential PET-MAD (75 atoms): 366 s on 16 vCPUs (Intel Xeon).", "a search for a step's saddles with the learned potential PET-MAD (75 atoms): 990 s on 16 vCPUs (AMD EPYC).", "rev-vdW-DF2 search for a saddle and its ends in our DFT code, with the learned potential PET-MAD choosing the steps (75 atoms): 5,926 s on 16 vCPUs (Intel Xeon).", "rev-vdW-DF2 relaxation of a slab in our DFT code (64 atoms): 78 s on 16 vCPUs (Intel Xeon).", "rev-vdW-DF2 single point on a slab in our DFT code, with a search for lower electronic states, 3 runs (64 to 75 atoms): 57 to 1,173 s each on 16 vCPUs (AMD EPYC, Intel Xeon).", "r²SCAN+rVV10 single point on a slab in our DFT code, with a search for lower electronic states, 2 runs (64 to 75 atoms): 232 to 595 s each on 16 vCPUs (Intel Xeon).", "optB88-vdW single point on a slab in our DFT code, with a search for lower electronic states, 2 runs (64 to 75 atoms): 48 to 202 s each on 16 vCPUs (AMD EPYC, Intel Xeon).", "RPBE single point on a slab in our DFT code, with a search for lower electronic states, 2 runs (64 to 75 atoms): 58 to 147 s each on 16 vCPUs (Intel Xeon).", "searches for saddles and their ends with a learned potential, and not DFT (75 atoms): 21 s on one shared H100.", "rev-vdW-DF2 force constants of an adsorbate by finite differences in our DFT code, 2 runs (75 atoms): 1,213 to 1,293 s each on 16 vCPUs (AMD EPYC, Intel Xeon)."]}